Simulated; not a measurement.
{"formula": "Sr2Au3Si", "space_group": "Pmm2", "property": "relaxed structure and formation energy", "method": {"name": "r²SCAN", "program": "dft", "known_error": "On alloys and other crystals with few anions or none in our tests, it missed measured formation enthalpies by 0.05 eV per atom and volumes by 1.5% on average. Its competing phases and elements may have used any of our builds. Put on one zero, their energies agreed within 0.13 meV per atom in nine of ten, but about one magnetic run in fifty ended in another state."}, "notes": ["A learned potential took the relaxation's first steps, and DFT finished it. No distortion of lower symmetry was looked for, except any that an order of spins or orbitals brings, so the crystal may be unstable against one.", "The values with spin–orbit coupling rest on a further run, with no atom moved. All the others leave it out.", "The hull is built from a list of measured and predicted phases of these elements, in the same method. Most of those were relaxed by a learned potential and then loosely by DFT, which in a few left the potential's cell as it was.", "In our tests the cohesive energies of 22 transition metals missed by 0.4 eV per atom on average, and a compound carries its elements' errors in proportion.", "The states at the Fermi level are averaged over about 0.1 eV.", "A label such as Sr1 counts that element's sites, in the structure's order.", "The formation energy is relative to fcc Sr (ferromagnetic in r²SCAN, unlike the real metal; the moments lower that metal by about 8 meV per Sr atom), fcc Au and diamond Si.", "Our list of phases has no other structure of this formula, so none was compared."], "structure": {"cell": {"a": 4.137, "b": 4.548, "c": 7.907}, "sites": [["Sr", "1a", 0, 0, 0], ["Sr", "1b", 0, 0.5, 0.4862], ["Au", "1c", 0.5, 0, 0.332], ["Au", "1c", 0.5, 0, 0.6898], ["Au", "1d", 0.5, 0.5, 0.1251], ["Si", "1d", 0.5, 0.5, 0.8103]], "relaxed_in": "r²SCAN", "before_relaxation": {"source": "a calculated one from the Alexandria database", "space_group": "Pmm2", "cell": {"a": 4.198, "b": 4.572, "c": 7.951}, "sites": [["Sr", "1a", 0, 0, 0], ["Sr", "1b", 0, 0.5, 0.4894], ["Au", "1c", 0.5, 0, 0.3333], ["Au", "1c", 0.5, 0, 0.6912], ["Au", "1d", 0.5, 0.5, 0.1256], ["Si", "1d", 0.5, 0.5, 0.8108]]}}, "values": {"formation_energy_eV_per_atom": -0.728, "energy_above_hull_meV_per_atom": 31, "cohesive_energy_eV_per_atom": 3.82, "band_gap_eV": 0.0, "states_at_fermi_level_per_eV_per_atom": 0.37, "unenhanced_sommerfeld_coefficient_mJ_per_K2_per_mol_of_atoms": 0.88, "density_g_per_cm3": 8.87, "volume_Å3_per_atom": 24.79, "magnetic_order": "none", "formation_energy_with_spin_orbit_eV_per_atom": -0.736, "band_gap_with_spin_orbit_eV": 0.0, "states_at_fermi_level_with_spin_orbit_per_eV_per_atom": 0.39, "dimensions_of_bonding": 3, "is_polar": true, "nearest_neighbours_Å": {"Au–Si": 2.47, "Au–Au": 2.8, "Sr–Au": 3.21, "Sr–Si": 3.29}, "neighbours": {"Sr1": "8 Au (2 at 3.21, 4 at 3.23 and 2 at 3.34 Å) and 4 Si at 3.42 Å", "Sr2": "2 Si at 3.29 Å and 10 Au (4 at 3.31, 4 at 3.47 and 2 at 3.53 Å)", "Au1": "3 Au (2 at 2.80 and 1 at 2.83 Å) and 6 Sr (4 at 3.31 and 2 at 3.34 Å)", "Au2": "2 Si at 2.47 Å (135° apart), 1 Au at 2.83 Å and 6 Sr (2 at 3.21 and 4 at 3.47 Å)", "Au3": "1 Si at 2.49 Å, 2 Au at 2.80 Å and 6 Sr (4 at 3.23 and 2 at 3.53 Å)", "Si": "3 Au (2 at 2.47 and 1 at 2.49 Å) and 6 Sr (2 at 3.29 and 4 at 3.42 Å)"}, "lowest_mixture_of_other_formulas": [{"formula": "SrAu2", "space_group": "Imma", "share_of_atoms": 0.667, "formation_energy_eV_per_atom": -0.793, "structure_is_from": "the Materials Project"}, {"formula": "Sr2AuSi3", "space_group": "Fmmm", "share_of_atoms": 0.333, "formation_energy_eV_per_atom": -0.692, "structure_is_from": "OQMD"}], "energy_above_that_mixture_meV_per_atom": 31}, "notes_on_the_results": {"notes": ["The relaxed crystal is itself among the listed phases, one from Alexandria.", "No lower state came from starting with parallel spins."]}, "run_times": {"relaxation_and_ground_state": ["The learned potential PET-MAD, first guess at the structure, which DFT may not use (6 atoms): 12 s on 4 vCPUs (AMD EPYC).", "r²SCAN single point, 5 runs (6 atoms): from 10 s (216 k-points, light settings) to 24 s (216 k-points, spin-polarised, light settings) on 4 vCPUs (Intel Xeon), summing to 86 s.", "r²SCAN relaxation, 2 runs (6 atoms): 19 s (280 k-points, 6 steps) and 50 s (576 k-points, 5 steps) on 4 vCPUs.", "r²SCAN single point with band energies (6 atoms, 320 k-points, bands at 254 k-points): 24 s on 4 vCPUs (Intel Xeon 6975P-C).", "r²SCAN single point with density of states (6 atoms, 128 k-points, 1,024-point k-mesh for the density of states): 38 s on 4 vCPUs (AMD EPYC).", "r²SCAN+SOC single point with density of states (6 atoms, 128 k-points, 1,024-point k-mesh for the density of states): 4 s on one H100 GPU.", "Together these used 15 vCPU-minutes and 4 s of an H100."]}}